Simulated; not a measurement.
{"formula": "Ba3CaAm2O9", "space_group": "P-3m1", "property": "effective masses", "method": {"name": "r²SCAN without spin–orbit coupling or phonons, as the bare bands' conductivity masses, averaged over each edge's carriers at 300 K", "program": "The DFT code and BoltzTraP2 26.3.1"}, "notes": ["A carrier's mass is the harmonic mean over directions.", "The distance to the next band is the least at one k-point, among the states within 0.1 eV of the edge.", "The moments are held in their order, which a real crystal may have lost at 300 K. Another order, even of nearly the same energy, can halve or double a heavy mass.", "Values are capped at 50 mₑ. A heavier mass is only rough, and the interpolation's noise can make it far too light.", "In reality an actinide's 5f bands are much changed by spin–orbit coupling and by correlation, which are left out, so the figures for any edge that is made of them are only a rough guide.", "The remaining notes are on the crystal's structure and ground state.", "Nearly all the compounds of Am from which the hull is built are copies of like elements' compounds, so a missing competing phase is likelier than usual.", "A partly filled 5f shell has several states in r²SCAN, and a calculation can end in one that is up to 0.1 eV per atom above the lowest, with another gap and another ranking of the magnetic orders. In our tests against measurement, r²SCAN bound trivalent americium too weakly, by about 0.8 eV for each Am atom, and tetravalent by 0.4. So it can make americium divalent where it really isn't.", "r²SCAN puts the filled 5f levels of americium too high and the empty ones too low, so the real gap may be much wider than r²SCAN's, as it was by 1.5 to 2 eV in our tests of three dioxides.", "With spin–orbit coupling a gap in r²SCAN is usually too narrow, so it needn't be nearer the real one than the gap without.", "r²SCAN can choose the wrong magnetic order, or give one to a crystal that really has none."], "caution": "Some of these results are doubtful; see the notes after them.", "structure": {"cell": {"a": 6.12, "c": 7.518}, "sites": [["Ba", "1a", 0, 0, 0], ["Ba", "2d", "1/3", "2/3", 0.3481], ["Ca", "1b", 0, 0, 0.5], ["Am", "2d", "1/3", "2/3", 0.8343], ["O", "3e", 0.5, 0, 0], ["O", "6i", 0.1745, 0.8255, 0.6751]], "relaxed_in": "r²SCAN", "starting_structure": "a guess, made by putting other elements into another crystal's structure, with its cell estimated from like compounds, by learned potentials and a fit to DFT's volumes"}, "values": {"electron_mass_mₑ": 21, "electron_masses_by_direction_mₑ": {"in the ab plane": 15, "along c": "over 50"}, "electron_density_of_states_mass_mₑ": 11, "effective_density_of_conduction_states_at_300_K_per_cm3": 9.7e+20, "conduction_bottom_at": "Γ", "distance_to_the_next_conduction_band_of_its_spin_eV": 0.03, "hole_mass_mₑ": 3.7, "hole_masses_by_direction_mₑ": {"in the ab plane": 2.6, "along c": 27}, "hole_density_of_states_mass_mₑ": 3.8, "effective_density_of_valence_states_at_300_K_per_cm3": 1.9e+20, "valence_top_at": "Γ", "distance_to_the_next_valence_band_of_its_spin_eV": 0.11}, "ground_state": {"method": "r²SCAN", "program": "dft", "energy_above_hull_meV_per_atom": 0, "magnetic_order": "antiferromagnetic"}, "notes_on_the_results": {"notes": ["Electrons, whose edge lies at Γ: 15.3 mₑ in the ab plane and 95 along c, with a harmonic mean of 21.3. Their density-of-states mass, with all bands and valleys, is 11.4 mₑ. At the edge's own wavevector, the next band of its spin lies 0.11 eV higher. Among the states within 0.1 eV of the edge, that vertical distance falls to about 0.03 eV.", "The gap of these bands, 1.53 eV, is well under HSE06's, 3.05, so their edges may be other states than the real ones, or have other shapes.", "The remaining notes are on the crystal's structure and ground state.", "The ground state's moments on americium are the spins alone, without the orbital moments that spin–orbit coupling brings. The real moments on americium, and their order, may be quite different, or they may vanish."], "on_the_method": {"known_error": "We have no test on magnets or on bands as narrow as its electrons' and holes', whose masses depend strongly on the functional, and whose real carriers often hop as small polarons."}}, "run_times": {"this_property": ["r²SCAN single point with band energies, 4 runs (15 atoms, 144 k-points, spin-polarised): from 54 s (bands at 38 k-points) to 3.1 min (bands at 320 k-points) on 16 vCPUs (Intel Xeon), summing to 7.7 min.", "BoltzTraP2, band interpolation and Boltzmann transport (15 atoms, 14 bands, 194 irreducible k-points): 5 s on 4 vCPUs (AMD EPYC).", "Together these used 2.1 vCPU-hours."]}}